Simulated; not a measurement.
{"series": "on amorphous SiO₂ with 4.1 OH per nm²: first TaL₅ binds at O–H and loses L as HL; and in this step the grafted group loses L as HL to another O–H", "what_changes": "the ligand L", "about": "These values are gathered from the members' own records, and the series may have further members that aren't given here. A pair of members is compared in the methods that have both. The methods disagree on it if two put it in opposite orders, each by more than any stated margin, and it's otherwise too close to tell if one is within that margin. Signs are counted likewise. A percentage is null where the mean size is within the margin. Agreement between methods doesn't show that they're right.", "quantities": [{"quantity": "the barrier from the lowest earlier minimum on the surface to the saddle, in eV", "methods_and_checks": ["Plane-wave PAW DFT on slabs in the DFT code, with no zero-point terms. A learned potential proposed the structures, r²SCAN+rVV10 converged them, and any other method is a single point on those. This sort of step missed our check against measurements. Against 4 measured apparent activation energies, of silanes with silica's OH and of water with Al–CH₃, with zero-point terms added, r²SCAN+rVV10 was off by 0.27 eV on average (31% of their mean size), and too low in 2. On the same structures the error was 0.26 eV (30%) in HSE06-D3(BJ), 0.28 eV (33%) in rev-vdW-DF2, 0.48 eV (56%) in RPBE. Of 5 differences over 0.3 eV between those cases, r²SCAN+rVV10 had the right sign in 3, and was off by 0.45 eV (55%) on average. One reference was measured in supercritical CO₂, and one is our slope through two measured rates. No barrier of a metal precursor, or on a nitride, was checked. As a rough test of energies, one molecule's ligand exchanges in r²SCAN+rVV10 released this share of a whole cycle's measured heat, which includes the film's condensation: 72% for Al₂O₃. RPBE has no dispersion term, so can put a state that dispersion binds, as it does a large adsorbed molecule, far too high. The methods' agreement is therefore also counted without it."], "members": [{"member": "Cl", "note": "Its own record lists a doubt. Its first exchange was kept to paired silanols, and so may be at another site than that exchange's own record has. Its path starts with a bond already parted, so its barrier may be only a later part's. It lies at whichever site of one amorphous patch its own search chose, so a difference from another member can be that of their sites. Its saddle is very loose, or another motion's.", "r²SCAN+rVV10": 0.49, "HSE06-D3(BJ)": 0.48, "rev-vdW-DF2": 0.46, "RPBE": 0.35, "ωB97M-V": 0.49}, {"member": "NMe₂", "note": "Its own record lists a doubt. Its first exchange was kept to paired silanols, and so may be at another site than that exchange's own record has. It lies at whichever site of one amorphous patch its own search chose, so a difference from another member can be that of their sites. Its saddle is very loose, or another motion's.", "r²SCAN+rVV10": 0.3, "HSE06-D3(BJ)": 0.36, "rev-vdW-DF2": 0.3, "RPBE": 0.48, "ωB97M-V": 0.34}], "agreement": {"margin": 0.03, "all methods but RPBE": {"on_each_member's_sign": {"agree": 2, "disagree": 0}, "on_each_pair's_order": {"agree": 1, "disagree": 0}}, "all methods": {"on_each_member's_sign": {"agree": 2, "disagree": 0}, "on_each_pair's_order": {"agree": 0, "disagree": 1}}, "HSE06-D3(BJ) against r²SCAN+rVV10": {"on_each_member's_sign": {"agree": 2, "disagree": 0}, "on_each_pair's_order": {"agree": 1, "disagree": 0}, "mean_difference": 0.025, "mean_absolute_difference_as_percent_of_the_mean_size": 8.9, "mean_absolute_difference_in_changes_between_members_as_percent_of_their_mean_size": 36.8}, "rev-vdW-DF2 against r²SCAN+rVV10": {"on_each_member's_sign": {"agree": 2, "disagree": 0}, "on_each_pair's_order": {"agree": 1, "disagree": 0}, "mean_difference": -0.015, "mean_absolute_difference_as_percent_of_the_mean_size": 3.8, "mean_absolute_difference_in_changes_between_members_as_percent_of_their_mean_size": 15.8}, "ωB97M-V against r²SCAN+rVV10": {"on_each_member's_sign": {"agree": 2, "disagree": 0}, "on_each_pair's_order": {"agree": 1, "disagree": 0}, "mean_difference": 0.02, "mean_absolute_difference_as_percent_of_the_mean_size": 5.1, "mean_absolute_difference_in_changes_between_members_as_percent_of_their_mean_size": 21.1}, "RPBE against r²SCAN+rVV10": {"on_each_member's_sign": {"agree": 2, "disagree": 0}, "on_each_pair's_order": {"agree": 0, "disagree": 1}, "mean_difference": 0.02, "mean_absolute_difference_as_percent_of_the_mean_size": 40.5, "mean_absolute_difference_in_changes_between_members_as_percent_of_their_mean_size": 168.4}}}, {"quantity": "the largest rise on the whole way from the reactants to the products, any desorption included, in eV", "methods_and_checks": ["Plane-wave PAW DFT on slabs in the DFT code, with no zero-point terms. A learned potential proposed the structures, r²SCAN+rVV10 converged them, and any other method is a single point on those. This sort of step missed our check against measurements. Against 4 measured apparent activation energies, of silanes with silica's OH and of water with Al–CH₃, with zero-point terms added, r²SCAN+rVV10 was off by 0.27 eV on average (31% of their mean size), and too low in 2. On the same structures the error was 0.26 eV (30%) in HSE06-D3(BJ), 0.28 eV (33%) in rev-vdW-DF2, 0.48 eV (56%) in RPBE. Of 5 differences over 0.3 eV between those cases, r²SCAN+rVV10 had the right sign in 3, and was off by 0.45 eV (55%) on average. One reference was measured in supercritical CO₂, and one is our slope through two measured rates. No barrier of a metal precursor, or on a nitride, was checked. As a rough test of energies, one molecule's ligand exchanges in r²SCAN+rVV10 released this share of a whole cycle's measured heat, which includes the film's condensation: 72% for Al₂O₃. RPBE has no dispersion term, so can put a state that dispersion binds, as it does a large adsorbed molecule, far too high. The methods' agreement is therefore also counted without it."], "members": [{"member": "Cl", "note": "Its own record lists a doubt. Its first exchange was kept to paired silanols, and so may be at another site than that exchange's own record has. Its path starts with a bond already parted, so its barrier may be only a later part's. It lies at whichever site of one amorphous patch its own search chose, so a difference from another member can be that of their sites.", "r²SCAN+rVV10": 0.9, "HSE06-D3(BJ)": 0.81, "rev-vdW-DF2": 0.75, "RPBE": 0.35, "ωB97M-V": 0.83}, {"member": "NMe₂", "note": "Its own record lists a doubt. Its first exchange was kept to paired silanols, and so may be at another site than that exchange's own record has. It lies at whichever site of one amorphous patch its own search chose, so a difference from another member can be that of their sites.", "r²SCAN+rVV10": 0.89, "HSE06-D3(BJ)": 0.8, "rev-vdW-DF2": 0.76, "RPBE": 0.48, "ωB97M-V": 0.96}], "agreement": {"margin": 0.03, "all methods but RPBE": {"on_each_member's_sign": {"agree": 2, "disagree": 0}, "on_each_pair's_order": {"agree": 0, "disagree": 0, "too_close_to_tell": 1}}, "all methods": {"on_each_member's_sign": {"agree": 2, "disagree": 0}, "on_each_pair's_order": {"agree": 0, "disagree": 0, "too_close_to_tell": 1}}, "HSE06-D3(BJ) against r²SCAN+rVV10": {"on_each_member's_sign": {"agree": 2, "disagree": 0}, "on_each_pair's_order": {"agree": 0, "disagree": 0, "too_close_to_tell": 1}, "mean_difference": -0.09, "mean_absolute_difference_as_percent_of_the_mean_size": 10.1, "mean_absolute_difference_in_changes_between_members_as_percent_of_their_mean_size": null}, "rev-vdW-DF2 against r²SCAN+rVV10": {"on_each_member's_sign": {"agree": 2, "disagree": 0}, "on_each_pair's_order": {"agree": 0, "disagree": 0, "too_close_to_tell": 1}, "mean_difference": -0.14, "mean_absolute_difference_as_percent_of_the_mean_size": 15.6, "mean_absolute_difference_in_changes_between_members_as_percent_of_their_mean_size": null}, "ωB97M-V against r²SCAN+rVV10": {"on_each_member's_sign": {"agree": 2, "disagree": 0}, "on_each_pair's_order": {"agree": 0, "disagree": 0, "too_close_to_tell": 1}, "mean_difference": 0.0, "mean_absolute_difference_as_percent_of_the_mean_size": 7.8, "mean_absolute_difference_in_changes_between_members_as_percent_of_their_mean_size": null}, "RPBE against r²SCAN+rVV10": {"on_each_member's_sign": {"agree": 2, "disagree": 0}, "on_each_pair's_order": {"agree": 0, "disagree": 0, "too_close_to_tell": 1}, "mean_difference": -0.48, "mean_absolute_difference_as_percent_of_the_mean_size": 53.6, "mean_absolute_difference_in_changes_between_members_as_percent_of_their_mean_size": null}}}, {"quantity": "the reaction energy, in eV", "methods_and_checks": ["Plane-wave PAW DFT on slabs in the DFT code, with no zero-point terms. A learned potential proposed the structures, r²SCAN+rVV10 converged them, and any other method is a single point on those. This sort of step missed our check against measurements. Against 4 measured apparent activation energies, of silanes with silica's OH and of water with Al–CH₃, with zero-point terms added, r²SCAN+rVV10 was off by 0.27 eV on average (31% of their mean size), and too low in 2. On the same structures the error was 0.26 eV (30%) in HSE06-D3(BJ), 0.28 eV (33%) in rev-vdW-DF2, 0.48 eV (56%) in RPBE. Of 5 differences over 0.3 eV between those cases, r²SCAN+rVV10 had the right sign in 3, and was off by 0.45 eV (55%) on average. One reference was measured in supercritical CO₂, and one is our slope through two measured rates. No barrier of a metal precursor, or on a nitride, was checked. As a rough test of energies, one molecule's ligand exchanges in r²SCAN+rVV10 released this share of a whole cycle's measured heat, which includes the film's condensation: 72% for Al₂O₃. RPBE has no dispersion term, so can put a state that dispersion binds, as it does a large adsorbed molecule, far too high. The methods' agreement is therefore also counted without it."], "members": [{"member": "Cl", "note": "Its own record lists a doubt. Its first exchange was kept to paired silanols, and so may be at another site than that exchange's own record has. Its path starts with a bond already parted, so its barrier may be only a later part's. It lies at whichever site of one amorphous patch its own search chose, so a difference from another member can be that of their sites.", "r²SCAN+rVV10": 0.72, "HSE06-D3(BJ)": 0.68, "rev-vdW-DF2": 0.61, "RPBE": 0.09, "ωB97M-V": 0.66}, {"member": "NMe₂", "note": "Its own record lists a doubt. In RPBE another of its products lies lower. Its first exchange was kept to paired silanols, and so may be at another site than that exchange's own record has. It lies at whichever site of one amorphous patch its own search chose, so a difference from another member can be that of their sites.", "r²SCAN+rVV10": -0.04, "HSE06-D3(BJ)": -0.04, "rev-vdW-DF2": 0.01, "RPBE": -0.54, "ωB97M-V": -0.08}], "agreement": {"margin": 0.03, "all methods but RPBE": {"on_each_member's_sign": {"agree": 1, "disagree": 0, "too_close_to_tell": 1}, "on_each_pair's_order": {"agree": 1, "disagree": 0}}, "all methods": {"on_each_member's_sign": {"agree": 1, "disagree": 0, "too_close_to_tell": 1}, "on_each_pair's_order": {"agree": 1, "disagree": 0}}, "HSE06-D3(BJ) against r²SCAN+rVV10": {"on_each_member's_sign": {"agree": 2, "disagree": 0}, "on_each_pair's_order": {"agree": 1, "disagree": 0}, "mean_difference": -0.02, "mean_absolute_difference_as_percent_of_the_mean_size": 5.3, "mean_absolute_difference_in_changes_between_members_as_percent_of_their_mean_size": 5.3}, "rev-vdW-DF2 against r²SCAN+rVV10": {"on_each_member's_sign": {"agree": 1, "disagree": 0, "too_close_to_tell": 1}, "on_each_pair's_order": {"agree": 1, "disagree": 0}, "mean_difference": -0.03, "mean_absolute_difference_as_percent_of_the_mean_size": 21.1, "mean_absolute_difference_in_changes_between_members_as_percent_of_their_mean_size": 21.1}, "ωB97M-V against r²SCAN+rVV10": {"on_each_member's_sign": {"agree": 2, "disagree": 0}, "on_each_pair's_order": {"agree": 1, "disagree": 0}, "mean_difference": -0.05, "mean_absolute_difference_as_percent_of_the_mean_size": 13.2, "mean_absolute_difference_in_changes_between_members_as_percent_of_their_mean_size": 2.6}, "RPBE against r²SCAN+rVV10": {"on_each_member's_sign": {"agree": 2, "disagree": 0}, "on_each_pair's_order": {"agree": 1, "disagree": 0}, "mean_difference": -0.565, "mean_absolute_difference_as_percent_of_the_mean_size": 148.7, "mean_absolute_difference_in_changes_between_members_as_percent_of_their_mean_size": 17.1}}}]}